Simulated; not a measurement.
{"formula": "InGaTe2", "space_group": "I4/mcm", "property": "pair of antisites", "of": {"defect": "two of Ga, In and Te on each other's sites", "charge": 0}, "method": {"name": "r²SCAN+rVV10 supercell, relaxed in a fixed cell", "program": "dft", "known_error": "It wasn't checked against measurement; in our tests larger cells changed it by up to 0.52 eV, and may change it by more where the two atoms aren't neighbours or leave their sites."}, "notes": ["The values leave out spin–orbit coupling."], "caution": "The crystal's structure or ground state is in some doubt; see the notes after the results.", "structure": {"cell": {"a": 8.41, "c": 6.743}, "sites": [["In", "4a", 0, 0, 0.25], ["Ga", "4b", 0, 0.5, 0.25], ["Te", "8h", 0.1717, 0.6717, 0]], "relaxed_in": "r²SCAN+rVV10", "starting_structure": "a calculated one from the Materials Project"}, "values": {"energy_to_exchange_two_nearby_atoms_eV": null}, "ground_state": {"method": "r²SCAN+rVV10", "program": "dft", "energy_above_hull_meV_per_atom": 79, "magnetic_order": "none"}, "notes_on_the_results": {"notes": ["Its energy isn't settled. Of the 24 atoms over 5.4 Å away, it moves 6 by more than the 0.5 Å that is allowed. The largest such move is In's 0.84 Å, so the supercell may be too small for it, or the crystal unstable. The crystal itself has a lower form, into which the defect lets it relax. With both atoms back on their own sites, the supercell of 48 atoms relaxes to 10 meV per atom under the crystal, or 0.49 eV in all. There In has moved furthest, by 0.82 Å, and to within 0.1 Å the space group is I4. A pair that lies 2.50 eV above the cheapest fails a check. Of the 22 atoms over 5.4 Å away, it moves 6 by more than the 0.5 Å that is allowed. The largest such move is In's 1.67 Å, so the supercell may be too small for it, or the crystal unstable. The crystal itself has a lower form, into which the defect lets it relax. With both atoms back on their own sites, the supercell of 48 atoms relaxes to 18 meV per atom under the crystal, or 0.85 eV in all. There In has moved furthest, by 2.65 Å, and to within 0.1 Å the space group is Cccm. In a supercell of 48 atoms that repeats every 11.7 Å, the calculation gave 0.37 eV for the exchange of Ga–In (4.20 Å). The swap is set against the supercell relaxed without it, which lies 0.49 eV under the undistorted crystal. A lone swap's energy in this crystal may be very different, so nothing here counts as a value. A learned potential (PET-OMat) gave DFT its first guess. Ga–Te (2.65 Å) doesn't count, since on relaxing one of the two atoms goes back to its own site.", "The remaining notes are on the crystal's structure and ground state.", "The ground state's bands, in r²SCAN+rVV10, touch or overlap only slightly, and that functional can close a real gap."]}, "run_times": {"this_property": ["The learned potential PET-OMat, relaxations of a supercell with an antisite pair, 2 runs (48 atoms): 43 s (1 defect position) and 64 s (3 defect positions) on 16 vCPUs (AMD EPYC).", "r²SCAN+rVV10 relaxation in a fixed cell, 5 runs (48 atoms, 16 k-points): from 2.3 min (5 steps) to 4.8 min (14 steps) on 16 vCPUs (Intel Xeon), summing to 17 min.", "r²SCAN+rVV10 single point, 5 runs: from 22 s (8 atoms, 750 k-points) to 7.3 min (48 atoms, 5×5×5 k-mesh) on 16 vCPUs (Intel Xeon), summing to 21 min.", "r²SCAN+rVV10 single point (8 atoms, 96 k-points): 10 s on 4 vCPUs (Intel Xeon).", "Together these used 11 vCPU-hours.", "Its runs, timed or not, include those on the perfect crystal."]}}